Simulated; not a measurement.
{"formula": "SrMn4P2", "space_group": "Cmmm", "property": "magnetocrystalline anisotropy and orbital moments", "method": {"name": "r²SCAN with spin–orbit coupling, in the projected form, by second variation, summed by tetrahedra", "program": "dft", "known_error": "On 20 ferromagnetic metals in our tests, given their measured structures and orders, it had the measured easy direction for 16 and the anisotropy constant within a factor of two for 10, but another order can reverse its sign. r²SCAN has no unique form for spins that can tilt. On 60 random magnets with small cells, in the DFT code but with smearing, older PAW data and coarser k-meshes, the spin–orbit part in its multicollinear form, which we trust less, differed from the projected form's by a median of 21%, and had the other sign for 6. In the projected form, second variation came within 10% of self-consistent runs for 56 of the 58 of those that had both."}, "notes": ["These values belong to the calculated collinear order, which may well not be the real one, and another order would have others.", "In the calculated order, spins are parallel out to 2.60 Å, and opposed in all of the Mn1–Mn2 pairs at 2.69 Å and in all at 2.72 Å. An element's sites are numbered as they come in the structure. The real crystal's pattern can be another.", "The anisotropy is for 0 K, and includes the dipolar energy. We haven't tested the orbital moments against measurements.", "The remaining notes are on the crystal's structure and ground state.", "r²SCAN can give a metal moments that are too large, or that the real one lacks, and can choose the wrong order.", "r²SCAN's large moments on Mn made several metals' volumes over 5% too large in our tests."], "structure": {"cell": {"a": 3.774, "b": 16.41, "c": 3.907}, "sites": [["Sr", "2a", 0, 0, 0], ["Mn", "4i", 0, 0.308, 0], ["Mn", "4j", 0, 0.1954, 0.5], ["P", "4j", 0, 0.3933, 0.5]], "relaxed_in": "r²SCAN", "starting_structure": "a calculated one from the Alexandria database"}, "values": {"anisotropy_constant_MJ_per_m3": 0.35, "anisotropy_energy_meV_per_magnetic_atom": 0.066, "easy_axis": "c", "hard_axis": "a", "direction_is_clear_of_the_k_point_error": true, "orbital_moments_μB": {"spins along c": {"Mn1": 0.009, "Mn2": 0.014}, "spins along b": {"Mn1": 0.011, "Mn2": 0.009}}}, "ground_state": {"method": "r²SCAN", "program": "dft", "energy_above_hull_meV_per_atom": 95, "magnetic_order": "antiferromagnetic"}, "notes_on_the_results": {"notes": ["Spin–orbit coupling is added to the collinear state by second variation. In r²SCAN the spin moments within atomic spheres are Mn1 ±3.52, Mn2 ±2.82 μB.", "The easiest direction is c. Spins along b cost 0.066 meV per magnetic atom more, and along a, the hardest, 0.098. The barrier between the first two is K = 0.349 MJ/m³, to within about 0.021 from the k-points and how they are summed.", "In meV per magnetic atom, the energy along b less that along c is made of +0.160 from spin–orbit coupling in second variation with smearing, +0.008 from removing the smearing and −0.101 from the dipolar fields between the atoms (without a sample's shape). Half the change in each element's spin–orbit energy is Sr +0.002, Mn +0.162, P −0.006. That splits what two elements cause together equally between them, and would add up to the first part if second order were exact.", "Orbital moments are means over a site's atoms, projected on orthogonalised (Löwdin) atomic orbitals, in second variation, and positive where parallel to the atom's spin.", "The dipolar part is summed over the spin density of the run without spin–orbit coupling. It leaves out each atom's field on itself, taking an atom to be all the points that lie nearest to it. With touching spheres as the atoms, it would be −0.102 meV per magnetic atom, in place of −0.101.", "In its projected form, r²SCAN sees the spin density only along the direction that is being tested, so a tilt of the spins away from that direction has no exchange field.", "The finest k-mesh has 1,600 points. The directions' energies are summed on it by tetrahedra, which have no smearing but converge more slowly with the k-mesh. The density, the spin and orbital moments and the elements' shares have a Gaussian smearing of 0.1 eV. The PAW data and the cutoff, of 528 eV, are the defaults of the DFT code."]}, "run_times": {"this_property": ["r²SCAN single point (14 atoms, 200 k-points, spin-polarised): 19 s on 8 vCPUs (Intel Xeon).", "NumPy and SciPy, dipolar sum over the spin density: 5 s on 8 vCPUs (Intel Xeon).", "r²SCAN single point with force-theorem magnetic anisotropy, continued from the converged state (14 atoms, 200 k-points, 1,600-point k-mesh for the non-self-consistent bands, spin-polarised): 4.0 min on 8 vCPUs (Intel Xeon).", "Together these used 35 vCPU-minutes."]}}